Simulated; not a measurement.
{"formula": "BaGe(AsO4)2", "space_group": "C2/m", "property": "relaxed structure and formation energy", "method": {"name": "r²SCAN", "program": "dft", "known_error": "On oxides and halides in our tests, it missed measured formation enthalpies by 0.07 eV per atom and volumes by 1% on average. Its competing phases and elements may have used one too. Put on one zero, their energies agreed within 0.13 meV per atom in nine of ten, but about one magnetic run in fifty ended in another state."}, "notes": ["A learned potential took the relaxation's first steps, and DFT finished it. No distortion of lower symmetry was looked for, except any that an order of spins or orbitals brings, so the crystal may be unstable against one.", "The hull is built from a list of measured and predicted phases of these elements, in the same method. Most of those were relaxed by a learned potential and then loosely by DFT, which in a few left the potential's cell as it was.", "A label such as O1 counts that element's sites, in the structure's order.", "Our list of phases has no other structure of this formula, so none was compared.", "The relaxed crystal is itself among the listed phases, one from the Materials Project.", "The gap in r²SCAN is typically 20 to 30% too narrow, by our tests."], "values": {"formation_energy_eV_per_atom": -1.893, "energy_above_hull_meV_per_atom": 0, "cohesive_energy_eV_per_atom": 4.76, "band_gap_eV": 3.86, "gap_is_direct": false, "least_direct_gap_eV": 3.93, "density_g_per_cm3": 4.82, "volume_Å3_per_atom": 14.0, "magnetic_order": "none", "dimensions_of_bonding": 3, "is_polar": false, "nearest_neighbours_Å": {"As–O": 1.66, "Ge–O": 1.85, "Ba–O": 2.76}, "neighbours": {"Ba": "10 O (2 at 2.76, 4 at 2.83 and 4 at 3.13 Å)", "Ge": "6 O (2 at 1.85 and 4 at 1.90 Å) [GeO₆ octahedron, angles 86 to 94°]", "As": "4 O (1 at 1.66, 1 at 1.68 and 2 at 1.71 Å) [AsO₄ tetrahedron, angles 106 to 121°]", "O1": "1 As at 1.68 Å and 1 Ge at 1.85 Å (As–O–Ge 134°)", "O2": "1 As at 1.66 Å and 3 Ba (1 at 2.76 and 2 at 3.13 Å)", "O3": "1 As at 1.71 Å, 1 Ge at 1.90 Å (As–O–Ge 130°) and 1 Ba at 2.83 Å"}, "shortest_distances_of_other_pairs_Å": {"Ba–Ge": 3.91}, "lowest_mixture_of_other_formulas": [{"formula": "BaAs2O6", "space_group": "P6_3/mcm", "share_of_atoms": 0.75, "formation_energy_eV_per_atom": -1.915, "structure_is_by_analogy": true}, {"formula": "GeO2", "space_group": "P4_2/mnm", "share_of_atoms": 0.25, "formation_energy_eV_per_atom": -1.818, "structure_is_from": "the Materials Project"}], "energy_above_that_mixture_meV_per_atom": -2}, "structure": {"cell": {"a": 8.107, "b": 5.324, "c": 7.814, "beta": 94.98}, "sites": [["Ba", "2a", 0, 0, 0], ["Ge", "2c", 0, 0, 0.5], ["As", "4i", 0.3712, 0, 0.6936], ["O", "4i", 0.2284, 0, 0.5246], ["O", "4i", 0.3149, 0, 0.8929], ["O", "8j", 0.0047, 0.2426, 0.3223]], "relaxed_in": "r²SCAN", "before_relaxation": {"source": "a calculated one from the Materials Project", "space_group": "C2/m", "cell": {"a": 8.422, "b": 5.389, "c": 7.951, "beta": 93.07}, "sites": [["Ba", "2a", 0, 0, 0], ["Ge", "2c", 0, 0, 0.5], ["As", "4i", 0.3617, 0, 0.6949], ["O", "4i", 0.2218, 0, 0.5309], ["O", "4i", 0.3094, 0, 0.897], ["O", "8j", 0.016, 0.2414, 0.3232]]}}, "notes_on_the_results": {"notes": ["Through its 10 O, Ba shares edges with 6 Ba, 2 Ge and 4 As, and corners with 2 As. Through its 6 O, Ge shares edges with 2 Ba, and corners with 6 As. Through its 4 O, As shares edges with 2 Ba, and corners with 1 Ba and 3 Ge.", "The formation energy is relative to bcc Ba, diamond Ge, black As (not its usual form) and O₂ molecules.", "No moments survive from a start with parallel spins.", "The band gap is indirect, from the zone-boundary point k = (1, 0, 0) to Γ. The least direct gap lies at Γ. Here k is in the reciprocal axes of the conventional cell."]}, "run_times": {"relaxation_and_ground_state": ["The learned potential PET-MAD, first guess at the structure, which DFT may not use (12 atoms): 14 s on 4 vCPUs (Intel Xeon).", "r²SCAN single point (12 atoms, 63 k-points, spin-polarised): 8 s on 4 vCPUs (Intel Xeon 6975P-C).", "r²SCAN single point (12 atoms, 240 k-points): 6 s on 16 vCPUs (AMD EPYC).", "r²SCAN relaxation (12 atoms, 63 k-points, 6 steps): 4 s on one H100 GPU.", "r²SCAN single point with band energies (12 atoms, 63 k-points, bands at 131 k-points): 7 s on 16 vCPUs (AMD EPYC).", "r²SCAN single point with band energies (12 atoms, 63 k-points, bands at 20 k-points): 10 s on 4 vCPUs (Intel Xeon 6975P-C).", "Together these used 5.6 vCPU-minutes and 4 s of an H100."]}}